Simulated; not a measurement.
{"material": "Si₀.₈₇₅Sn₀.₁₂₅/Si₀.₂₅Ge₀.₇₅ on Si₀.₂₅Ge₀.₇₅(001)", "family": "junctions of silicon, germanium and tin", "design": {"substrate": "Si0.25Ge0.75", "face": "001", "first": "Si0.875Sn0.125", "second": "Si0.25Ge0.75"}, "junction": "Si₀.₈₇₅Sn₀.₁₂₅/Si₀.₂₅Ge₀.₇₅ on Si₀.₂₅Ge₀.₇₅(001)", "substrate": "Si0.25Ge0.75", "face": "001", "method": "VASP. Each layer is strained to the substrate's lattice and relaxed in r²SCAN+rVV10. Its band edges are HSE06's, plus the shift that spin–orbit coupling gives the valence edge in r²SCAN. A superlattice of the two, relaxed in r²SCAN, lines them up. An alloy's conduction edge is the centre of its lowest unfolded valley. Its valence edge comes from the centre of its cell's three top levels, split again by the standard three-band formula, with its parents' calculated splitting under this strain and the cell's own strength of spin–orbit coupling.", "check_against_measurements": {"summary": "Against 19 measured junctions on (001), the barrier for holes missed by 0.10 eV on average, which passed narrowly. Most were measured by only one laboratory each, 17 have pure silicon as one side, and only three differ in tin, by up to 10%. The four barriers for electrons all join silicon to alloys with at most 35% germanium, so those in germanium-rich or tin alloys are unchecked, as are junctions of germanium with its tin alloys, the (110) face and the gaps.", "properties": {"barrier for holes": {"bar": "met", "least_change_taken_as_resolved": "0.2 eV"}, "barrier for electrons": {"bar": "missed, with only four measured junctions against the six needed, though those were 0.05 eV off on average", "least_change_taken_as_resolved": "0.2 eV"}}}, "limits": "The atoms are at rest and the interfaces abrupt. Each layer is taken as coherent and uniform, whether or not it could be grown so. This method's gaps are mostly too small, by up to about 0.3 eV in cubic III–V compounds, 0.5 in cubic II–VI ones and 0.9 in ZnO, so it can close a narrow gap that is really open. Against the centre of the top levels in cells of 256 atoms, in r²SCAN without spin–orbit coupling, an alloy's valence edge was mostly within 0.04 eV, but up to 0.12 too low in alloys of very unlike anions, whose highest, partly localised level lay up to 0.18 above it. The small cell also mixes the valleys, so the conduction edge can lie 0.3 eV above the cell's lowest level, and is then uncertain by about 0.1.", "definition": "A barrier is the step in energy that a carrier meets in passing from the first layer into the second, as the mean of the superlattice's two interfaces. For electrons it is the second layer's conduction edge less the first's, and for holes the first layer's valence edge less the second's.", "barriers_eV": {"HSE06": {"electrons": 0.406, "holes": -0.221}, "HSE06 with spin–orbit coupling": {"electrons": 0.406, "holes": -0.25}}, "alignment_as_calculated": "of type II, with electrons in the first layer and holes in the second, whose edges lie 0.52 eV apart", "first_layer": {"material": "Si0.875Sn0.125", "cell": "one special quasirandom structure of 32 atoms", "unstrained_a_by_Vegards_law_A": 5.569, "mean_strain_in_plane_percent": 0.48, "strain_along_growth_axis_percent": -0.49, "mean_tensile_stress_in_plane_GPa": 0.9, "mean_bond_lengths_A": {"Si–Si": 2.378, "Si–Sn": 2.54, "Sn–Sn": 2.696}, "band_gap_eV": {"HSE06": 0.817, "HSE06 with spin–orbit coupling": 0.768}, "HSE06_valleys_above_conduction_edge_eV": {"Δ": [0.15, 0.15, 0.0], "X": [0.2, 0.24, 0.06], "L": [0.84, 0.82, 0.84, 0.83], "Γ": [1.83]}, "splitting_of_top_two_valence_bands_from_its_parents_under_this_strain_eV": 0.044, "small_cells_own_highest_level_above_the_valence_edge_eV": 0.029, "structure_before_relaxing": {"cell_A": [[7.914, 0.0, 0.0], [0.0, 7.914, 0.0], [0.0, 0.0, 11.087]], "symbols": ["Si", "Si", "Si", "Si", "Si", "Si", "Si", "Si", "Si", "Si", "Si", "Si", "Si", "Si", "Si", "Si", "Si", "Si", "Si", "Sn", "Si", "Sn", "Si", "Sn", "Si", "Si", "Si", "Si", "Si", "Si", "Sn", "Si"], "positions_A": [[0.0, 0.0, 0.693], [1.978, 0.0, 2.079], [1.978, 1.978, 3.465], [0.0, 1.978, 4.851], [0.0, 0.0, 6.237], [1.978, 0.0, 7.623], [1.978, 1.978, 9.009], [0.0, 1.978, 10.395], [0.0, 3.957, 0.693], [1.978, 3.957, 2.079], [1.978, 5.935, 3.465], [0.0, 5.935, 4.851], [0.0, 3.957, 6.237], [1.978, 3.957, 7.623], [1.978, 5.935, 9.009], [0.0, 5.935, 10.395], [3.957, 0.0, 0.693], [5.935, 0.0, 2.079], [5.935, 1.978, 3.465], [3.957, 1.978, 4.851], [3.957, 0.0, 6.237], [5.935, 0.0, 7.623], [5.935, 1.978, 9.009], [3.957, 1.978, 10.395], [3.957, 3.957, 0.693], [5.935, 3.957, 2.079], [5.935, 5.935, 3.465], [3.957, 5.935, 4.851], [3.957, 3.957, 6.237], [5.935, 3.957, 7.623], [5.935, 5.935, 9.009], [3.957, 5.935, 10.395]]}, "structure_after_relaxing": {"cell_A": [[7.914, 0.0, 0.0], [0.0, 7.914, 0.0], [0.0, 0.0, 11.083]], "symbols": ["Si", "Si", "Si", "Si", "Si", "Si", "Si", "Si", "Si", "Si", "Si", "Si", "Si", "Si", "Si", "Si", "Si", "Si", "Si", "Sn", "Si", "Sn", "Si", "Sn", "Si", "Si", "Si", "Si", "Si", "Si", "Sn", "Si"], "positions_A": [[0.022, 0.002, 0.693], [1.942, -0.017, 2.106], [1.864, 1.993, 3.343], [0.04, 1.993, 4.788], [0.132, -0.009, 6.078], [1.927, -0.04, 7.615], [1.868, 1.977, 8.901], [0.03, 2.006, 10.402], [0.042, 3.968, 0.717], [1.943, 3.97, 2.105], [1.957, 5.911, 3.463], [0.021, 5.916, 4.814], [0.026, 3.964, 6.176], [1.944, 3.99, 7.622], [1.948, 5.931, 9.04], [0.132, 5.928, 10.516], [3.937, -0.086, 0.82], [5.974, -0.038, 2.079], [6.052, 1.975, 3.369], [3.924, 1.989, 4.799], [3.81, -0.115, 6.211], [5.968, 0.067, 7.519], [6.062, 2.105, 8.992], [3.943, 1.998, 10.405], [3.922, 4.049, 0.844], [5.975, 3.992, 2.082], [5.958, 5.934, 3.491], [3.934, 5.906, 4.829], [3.942, 4.047, 6.307], [5.979, 3.905, 7.522], [5.939, 5.834, 9.15], [3.809, 5.924, 10.531]]}}, "second_layer": {"material": "Si0.25Ge0.75", "cell": "one special quasirandom structure of 32 atoms", "unstrained_a_by_Vegards_law_A": 5.596, "mean_strain_in_plane_percent": 0.0, "strain_along_growth_axis_percent": -0.19, "mean_tensile_stress_in_plane_GPa": 0.2, "mean_bond_lengths_A": {"Ge–Ge": 2.441, "Si–Ge": 2.403, "Si–Si": 2.367}, "band_gap_eV": {"HSE06": 1.003, "HSE06 with spin–orbit coupling": 0.925}, "HSE06_valleys_above_conduction_edge_eV": {"Δ": [0.05, 0.04, 0.0], "X": [0.18, 0.15, 0.09], "L": [0.11, 0.12, 0.1, 0.13], "Γ": [0.69]}, "splitting_of_top_two_valence_bands_from_its_parents_under_this_strain_eV": 0.0, "small_cells_own_highest_level_above_the_valence_edge_eV": 0.003, "structure_before_relaxing": {"cell_A": [[7.914, 0.0, 0.0], [0.0, 7.914, 0.0], [0.0, 0.0, 11.192]], "symbols": ["Ge", "Ge", "Ge", "Ge", "Si", "Ge", "Ge", "Ge", "Ge", "Ge", "Ge", "Ge", "Si", "Si", "Ge", "Ge", "Ge", "Ge", "Ge", "Si", "Ge", "Ge", "Ge", "Ge", "Ge", "Ge", "Si", "Ge", "Si", "Ge", "Si", "Si"], "positions_A": [[0.0, 0.0, 0.7], [1.978, 0.0, 2.098], [1.978, 1.978, 3.498], [0.0, 1.978, 4.896], [0.0, 0.0, 6.296], [1.978, 0.0, 7.694], [1.978, 1.978, 9.094], [0.0, 1.978, 10.492], [0.0, 3.957, 0.7], [1.978, 3.957, 2.098], [1.978, 5.935, 3.498], [0.0, 5.935, 4.896], [0.0, 3.957, 6.296], [1.978, 3.957, 7.694], [1.978, 5.935, 9.094], [0.0, 5.935, 10.492], [3.957, 0.0, 0.7], [5.935, 0.0, 2.098], [5.935, 1.978, 3.498], [3.957, 1.978, 4.896], [3.957, 0.0, 6.296], [5.935, 0.0, 7.694], [5.935, 1.978, 9.094], [3.957, 1.978, 10.492], [3.957, 3.957, 0.7], [5.935, 3.957, 2.098], [5.935, 5.935, 3.498], [3.957, 5.935, 4.896], [3.957, 3.957, 6.296], [5.935, 3.957, 7.694], [5.935, 5.935, 9.094], [3.957, 5.935, 10.492]]}, "structure_after_relaxing": {"cell_A": [[7.914, 0.0, 0.0], [0.0, 7.914, 0.0], [0.0, 0.0, 11.171]], "symbols": ["Ge", "Ge", "Ge", "Ge", "Si", "Ge", "Ge", "Ge", "Ge", "Ge", "Ge", "Ge", "Si", "Si", "Ge", "Ge", "Ge", "Ge", "Ge", "Si", "Ge", "Ge", "Ge", "Ge", "Ge", "Ge", "Si", "Ge", "Si", "Ge", "Si", "Si"], "positions_A": [[-0.004, -0.005, 0.7], [1.989, -0.004, 2.1], [2.006, 1.983, 3.525], [-0.0, 1.983, 4.945], [-0.008, -0.012, 6.29], [1.959, -0.006, 7.651], [1.974, 2.008, 9.035], [-0.0, 1.987, 10.468], [-0.008, 3.963, 0.706], [1.984, 3.962, 2.094], [1.974, 5.932, 3.51], [-0.024, 5.93, 4.917], [0.017, 3.968, 6.311], [1.984, 3.962, 7.631], [2.005, 5.904, 9.051], [-0.023, 5.928, 10.438], [3.963, -0.035, 0.668], [5.927, -0.027, 2.13], [5.909, 1.987, 3.533], [3.957, 2.009, 4.921], [3.965, 0.02, 6.262], [5.955, -0.028, 7.68], [5.94, 1.983, 9.057], [3.958, 1.982, 10.46], [3.967, 3.992, 0.674], [5.931, 3.985, 2.125], [5.938, 5.928, 3.517], [3.979, 5.905, 4.894], [3.938, 3.94, 6.284], [5.928, 3.983, 7.657], [5.91, 5.93, 9.072], [3.979, 5.932, 10.431]]}}, "superlattice_before_relaxing": {"cell_A": [[7.914, 0.0, 0.0], [0.0, 7.914, 0.0], [0.0, 0.0, 33.381]], "symbols": ["Si", "Si", "Si", "Si", "Si", "Si", "Si", "Si", "Si", "Si", "Si", "Si", "Si", "Si", "Si", "Si", "Si", "Si", "Si", "Sn", "Si", "Sn", "Si", "Sn", "Si", "Si", "Si", "Si", "Si", "Si", "Sn", "Si", "Si", "Si", "Si", "Si", "Si", "Si", "Si", "Si", "Si", "Si", "Si", "Sn", "Si", "Si", "Si", "Si", "Ge", "Ge", "Ge", "Ge", "Si", "Ge", "Ge", "Ge", "Ge", "Ge", "Ge", "Ge", "Si", "Si", "Ge", "Ge", "Ge", "Ge", "Ge", "Si", "Ge", "Ge", "Ge", "Ge", "Ge", "Ge", "Si", "Ge", "Si", "Ge", "Si", "Si", "Ge", "Ge", "Ge", "Ge", "Ge", "Ge", "Ge", "Ge", "Ge", "Ge", "Ge", "Si", "Ge", "Ge", "Si", "Ge"], "positions_A": [[0.022, 0.002, 0.693], [1.942, 7.897, 2.106], [1.864, 1.993, 3.343], [0.04, 1.993, 4.788], [0.132, 7.905, 6.078], [1.927, 7.874, 7.615], [1.868, 1.977, 8.901], [0.03, 2.006, 10.402], [0.042, 3.968, 0.717], [1.943, 3.97, 2.105], [1.957, 5.911, 3.463], [0.021, 5.916, 4.814], [0.026, 3.964, 6.176], [1.944, 3.99, 7.622], [1.948, 5.931, 9.04], [0.132, 5.928, 10.516], [3.937, 7.828, 0.82], [5.974, 7.876, 2.079], [6.052, 1.975, 3.369], [3.924, 1.989, 4.799], [3.81, 7.799, 6.211], [5.968, 0.067, 7.519], [6.062, 2.105, 8.992], [3.943, 1.998, 10.405], [3.922, 4.049, 0.844], [5.975, 3.992, 2.082], [5.958, 5.934, 3.491], [3.934, 5.906, 4.829], [3.942, 4.047, 6.307], [5.979, 3.905, 7.522], [5.939, 5.834, 9.15], [3.809, 5.924, 10.531], [0.022, 0.002, 11.776], [1.942, 7.897, 13.189], [1.864, 1.993, 14.426], [0.04, 1.993, 15.871], [0.042, 3.968, 11.8], [1.943, 3.97, 13.188], [1.957, 5.911, 14.547], [0.021, 5.916, 15.897], [3.937, 7.828, 11.903], [5.974, 7.876, 13.162], [6.052, 1.975, 14.452], [3.924, 1.989, 15.882], [3.922, 4.049, 11.927], [5.975, 3.992, 13.166], [5.958, 5.934, 14.574], [3.934, 5.906, 15.912], [7.91, 7.909, 17.325], [1.989, 7.91, 18.725], [2.006, 1.983, 20.15], [7.913, 1.983, 21.569], [7.906, 7.902, 22.914], [1.959, 7.908, 24.276], [1.974, 2.008, 25.66], [7.914, 1.987, 27.093], [7.906, 3.963, 17.33], [1.984, 3.962, 18.719], [1.974, 5.932, 20.135], [7.89, 5.93, 21.542], [0.017, 3.968, 22.935], [1.984, 3.962, 24.256], [2.005, 5.904, 25.676], [7.891, 5.928, 27.063], [3.963, 7.879, 17.293], [5.927, 7.887, 18.755], [5.909, 1.987, 20.157], [3.957, 2.009, 21.546], [3.965, 0.02, 22.887], [5.955, 7.886, 24.305], [5.94, 1.983, 25.682], [3.958, 1.982, 27.084], [3.967, 3.992, 17.299], [5.931, 3.985, 18.75], [5.938, 5.928, 20.141], [3.979, 5.905, 21.519], [3.938, 3.94, 22.909], [5.928, 3.983, 24.282], [5.91, 5.93, 25.697], [3.979, 5.932, 27.056], [7.91, 7.909, 28.496], [1.989, 7.91, 29.896], [2.006, 1.983, 31.321], [7.913, 1.983, 32.74], [7.906, 3.963, 28.502], [1.984, 3.962, 29.89], [1.974, 5.932, 31.306], [7.89, 5.93, 32.713], [3.963, 7.879, 28.464], [5.927, 7.887, 29.926], [5.909, 1.987, 31.329], [3.957, 2.009, 32.717], [3.967, 3.992, 28.47], [5.931, 3.985, 29.921], [5.938, 5.928, 31.313], [3.979, 5.905, 32.69]]}, "superlattice_after_relaxing": {"cell_A": [[7.914, 0.0, 0.0], [0.0, 7.914, 0.0], [0.0, 0.0, 33.381]], "symbols": ["Si", "Si", "Si", "Si", "Si", "Si", "Si", "Si", "Si", "Si", "Si", "Si", "Si", "Si", "Si", "Si", "Si", "Si", "Si", "Sn", "Si", "Sn", "Si", "Sn", "Si", "Si", "Si", "Si", "Si", "Si", "Sn", "Si", "Si", "Si", "Si", "Si", "Si", "Si", "Si", "Si", "Si", "Si", "Si", "Sn", "Si", "Si", "Si", "Si", "Ge", "Ge", "Ge", "Ge", "Si", "Ge", "Ge", "Ge", "Ge", "Ge", "Ge", "Ge", "Si", "Si", "Ge", "Ge", "Ge", "Ge", "Ge", "Si", "Ge", "Ge", "Ge", "Ge", "Ge", "Ge", "Si", "Ge", "Si", "Ge", "Si", "Si", "Ge", "Ge", "Ge", "Ge", "Ge", "Ge", "Ge", "Ge", "Ge", "Ge", "Ge", "Si", "Ge", "Ge", "Si", "Ge"], "positions_A": [[-0.008, -0.045, 0.746], [1.966, 7.876, 2.065], [1.86, 2.001, 3.274], [0.065, 1.994, 4.771], [0.146, 7.893, 6.043], [1.927, 7.869, 7.596], [1.865, 1.978, 8.875], [0.036, 2.012, 10.38], [-0.02, 3.988, 0.72], [1.966, 3.981, 2.006], [1.995, 5.894, 3.419], [0.031, 5.908, 4.757], [0.037, 3.969, 6.148], [1.943, 3.993, 7.604], [1.949, 5.93, 9.02], [0.142, 5.927, 10.5], [3.972, 7.931, 0.77], [5.956, 7.895, 2.107], [6.06, 1.972, 3.401], [3.902, 1.992, 4.775], [3.805, 7.802, 6.193], [5.975, 0.067, 7.492], [6.066, 2.108, 8.972], [3.938, 2.006, 10.383], [3.983, 3.929, 0.745], [5.956, 3.961, 2.1], [5.927, 5.926, 3.476], [3.932, 5.898, 4.83], [3.939, 4.04, 6.297], [5.985, 3.905, 7.498], [5.94, 5.832, 9.136], [3.8, 5.921, 10.516], [0.028, 0.01, 11.746], [1.936, 7.916, 13.174], [1.864, 1.969, 14.484], [-0.034, 1.974, 15.852], [0.058, 3.967, 11.791], [1.936, 3.967, 13.233], [1.945, 5.955, 14.555], [-0.01, 5.95, 15.897], [3.927, 7.832, 11.876], [5.974, 7.879, 13.109], [6.045, 1.98, 14.377], [3.986, 1.976, 15.878], [3.901, 4.051, 11.924], [5.976, 4.003, 13.12], [5.968, 5.945, 14.522], [3.964, 5.949, 15.853], [7.89, 7.927, 17.272], [1.958, 7.906, 18.718], [2.0, 1.988, 20.139], [7.912, 1.987, 21.574], [7.905, 7.912, 22.938], [1.961, 7.911, 24.295], [1.976, 2.011, 25.683], [7.916, 1.99, 27.125], [7.897, 3.953, 17.242], [1.951, 3.972, 18.702], [1.937, 5.933, 20.14], [7.892, 5.93, 21.59], [0.017, 3.96, 22.961], [1.987, 3.958, 24.272], [2.005, 5.901, 25.695], [7.892, 5.92, 27.093], [3.977, 7.792, 17.362], [5.955, 7.872, 18.778], [5.91, 1.997, 20.148], [3.956, 2.013, 21.54], [3.963, 0.019, 22.887], [5.95, 7.888, 24.325], [5.937, 1.984, 25.709], [3.954, 1.983, 27.11], [3.969, 4.088, 17.343], [5.961, 4.008, 18.742], [5.971, 5.925, 20.169], [3.973, 5.903, 21.504], [3.935, 3.942, 22.911], [5.922, 3.981, 24.299], [5.909, 5.927, 25.72], [3.977, 5.927, 27.081], [7.916, 7.906, 28.525], [1.995, 7.905, 29.935], [2.015, 1.97, 31.379], [7.909, 1.965, 32.784], [7.907, 3.961, 28.555], [1.998, 3.957, 29.945], [1.996, 5.934, 31.36], [7.874, 5.936, 32.709], [3.957, 7.879, 28.484], [5.922, 7.886, 29.939], [5.903, 1.963, 31.372], [3.967, 1.966, 32.792], [3.966, 3.988, 28.502], [5.918, 3.975, 29.969], [5.922, 5.941, 31.333], [4.001, 5.938, 32.773]]}, "run_times": ["r²SCAN+rVV10 relaxation of a strained layer in VASP, 2 runs (32 atoms): 1,491 to 1,511 s each on 16 vCPUs (AMD EPYC).", "r²SCAN and HSE06 levels of a strained layer in VASP, 2 runs (32 atoms): 1,026 to 3,359 s each on 16 vCPUs (AMD EPYC).", "r²SCAN levels of a strained layer, without and with spin–orbit coupling, in VASP, 2 runs (32 atoms): 593 to 682 s each on 16 vCPUs (AMD EPYC, Intel Xeon).", "r²SCAN relaxation of the superlattice in VASP (96 atoms): 843 s on 60 vCPUs (Intel Xeon)."]}